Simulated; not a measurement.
{"formula": "Ca5MgZn4", "space_group": "P4/mmm", "property": "orbital make-up of the electronic states", "method": {"name": "r²SCAN, with Löwdin's projections of the states", "program": "our DFT code", "known_error": "In our tests on 61 crystals, our DFT code and VASP agreed within 0.05 eV on a centre and 1 point on a share nine times in ten, but another choice of orbitals often changes a share by 10 to 60% of itself, and typically moves a centre by 0.1 eV, or by 0.3 for an early metal's d and 0.7 for a metal's p."}, "notes": ["Our DFT code projects the states on free atoms' orbitals, made orthogonal by Löwdin's method, and our own script averages over energy, so counts and shares are approximate.", "A shell's centre is the mean energy of the middle 80% of its filled states, over all its element's atoms, and its marks are the means around their 10% and 90% points. Its count includes its share of the bonds, so a formally empty shell has one too.", "In our tests against measurement (in arXiv:1505.05245 and arXiv:2007.11150), r²SCAN put the d states of Zn and Cd 1.6 to 3.2 eV too high.", "Energies are from the Fermi level, and states are counted down to −17 eV. A shell may have gaps between its marks, so its centre is a mean and needn't be a level. Weight in a distant band can pull a mark far out, and the centre too.", "Densities of states are of both spins, and are converged to about 5%, except beside narrow peaks and in dips. Those at the Fermi level are averaged over about 0.1 eV, so beside a steep edge they take in its tail.", "The empty d shell of Ca is projected on for the shares, and not for the counts.", "The d shell of Ca is wide enough to take in part of the neighbours' states, so its weight at the Fermi level can be too high."], "caution": "Some of these results are doubtful; see the notes after them.", "structure": {"cell": {"a": 3.664, "c": 19.147}, "sites": [["Ca", "1a", 0, 0, 0], ["Ca", "2g", 0, 0, 0.191], ["Ca", "2g", 0, 0, 0.38], ["Mg", "1d", 0.5, 0.5, 0.5], ["Zn", "2h", 0.5, 0.5, 0.095], ["Zn", "2h", 0.5, 0.5, 0.2874]], "relaxed_in": "r²SCAN", "starting_structure": "a calculated one from the Alexandria database"}, "values": {"filled_shells": {"Zn 3d": {"electrons_per_atom": 10.0, "centre_eV": -7.16, "lower_mark_eV": -7.2, "upper_mark_eV": -7.1}}, "states_at_the_fermi_level_per_eV_per_atom": 0.63, "mean_states_per_eV_per_atom_in_ranges_from_the_fermi_level": {"−1.5 to 0 eV": 0.58, "−0.3 to 0 eV": 0.68, "0 to 0.3 eV": 0.62, "0 to 1.5 eV": 0.51}, "shares_at_the_fermi_level_percent": {"Ca 3d": 52, "the rest": 48}, "states_at_the_fermi_level_per_eV_per_atom_of_its_element": {"Ca 3d": 0.65, "Zn 3d": 0.005}}, "ground_state": {"method": "r²SCAN", "program": "our DFT code", "energy_above_hull_meV_per_atom": 21, "magnetic_order": "none"}, "notes_on_the_results": {"notes": ["Within 1.5 eV of the Fermi level the density of states, per eV and atom and averaged over about 0.1 eV, is highest (0.88) at −0.50 eV. It stays above half of that from −0.97 to +1.13 eV. Within 1.5 eV of the Fermi level it is lowest (0.29) at the lower end of that range.", "The rest of the states lies in shells that aren't named, such as most elements' outer s, or in no orbital, as between the atoms. At the Fermi level it is so large that the named shells are a poor description. Most metals' empty p shells aren't projected on, so their neighbours' counts and shares take in part of that weight."]}, "run_times": {"this_property": ["Our DFT code, r²SCAN single point with density of states, 2 runs (10 atoms, 300 k-points, 1,296-point k-mesh for the density of states): 20 to 23 s each on 16 vCPUs (AMD EPYC).", "Of these, the runs added for the analysis of the shells (methods run: r²SCAN) used 5.3 vCPU-minutes.", "Of these, the runs added for the analysis of the Fermi level (methods run: r²SCAN) used 6.1 vCPU-minutes.", "A calculation may also rest on runs that weren't added for it."]}}